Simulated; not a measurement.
{"formula": "Ni2PtSe4", "space_group": "P-1", "property": "orbital make-up of the electronic states", "method": {"name": "r²SCAN, with Löwdin's projections of the states", "program": "our DFT code", "known_error": "In our tests on 61 crystals, our DFT code and VASP agreed within 0.05 eV on a centre and 1 point on a share nine times in ten, but another choice of orbitals often changes a share by 10 to 60% of itself, and typically moves a centre by 0.1 eV, or by 0.3 for an early metal's d and 0.7 for a metal's p."}, "notes": ["Our DFT code projects the states on free atoms' orbitals, made orthogonal by Löwdin's method, and our own script averages over energy, so counts and shares are approximate.", "A shell's centre is the mean energy of the middle 80% of its filled states, over all its element's atoms, and its marks are the means around their 10% and 90% points. Its count includes its share of the bonds, so a formally empty shell has one too.", "Energies are from the Fermi level, and states are counted down to −12 eV, or −17 for Se 4p. A shell may have gaps between its marks, so its centre is a mean and needn't be a level. Weight in a distant band can pull a mark far out, and the centre too.", "Densities of states are of both spins, and are converged to about 5%, except beside narrow peaks and in dips. Those at the Fermi level are averaged over about 0.1 eV, so beside a steep edge they take in its tail.", "The rest of the states lies in shells that aren't named, such as most elements' outer s, or in no orbital, as between the atoms. Most metals' empty p shells aren't projected on, so their neighbours' counts and shares take in part of that weight.", "These states are calculated without spin–orbit coupling, which would split Pt 5d and Se 4p."], "structure": {"cell": {"a": 3.886, "b": 5.946, "c": 6.145, "alpha": 66.83, "beta": 79.27, "gamma": 84.61}, "sites": [["Ni", "2i", 0.3672, 0.3221, 0.4438], ["Pt", "1a", 0, 0, 0], ["Se", "2i", 0.0915, 0.456, 0.747], ["Se", "2i", 0.4224, 0.0354, 0.2581]], "relaxed_in": "r²SCAN", "starting_structure": "a calculated one from the Alexandria database"}, "values": {"filled_shells": {"Ni 3d": {"electrons_per_atom": 8.7, "centre_eV": -2.12, "lower_mark_eV": -4.2, "upper_mark_eV": -0.8}, "Pt 5d": {"electrons_per_atom": 8.6, "centre_eV": -4.06, "lower_mark_eV": -6.2, "upper_mark_eV": -2.0}, "Se 4p": {"electrons_per_atom": 4.4, "centre_eV": -4.31, "lower_mark_eV": -6.7, "upper_mark_eV": -1.2}}, "states_at_the_fermi_level_per_eV_per_atom": 0.53, "mean_states_per_eV_per_atom_in_ranges_from_the_fermi_level": {"−1.5 to 0 eV": 0.7, "−0.3 to 0 eV": 0.48, "0 to 0.3 eV": 0.52, "0 to 1.5 eV": 0.56}, "shares_at_the_fermi_level_percent": {"Se 4p": 42, "Ni 3d": 41, "Pt 5d": 10, "the rest": 7}, "states_at_the_fermi_level_per_eV_per_atom_of_its_element": {"Ni 3d": 0.75, "Pt 5d": 0.38, "Se 4p": 0.39}}, "ground_state": {"method": "r²SCAN", "program": "our DFT code", "energy_above_hull_meV_per_atom": 72, "magnetic_order": "none"}, "notes_on_the_results": {"notes": ["Within 1.5 eV of the Fermi level the density of states, per eV and atom and averaged over about 0.1 eV, is highest (1.08) at the lower end of that range. Within 1.5 eV of the Fermi level it is lowest (0.47) at −0.25 eV."]}, "run_times": {"this_property": ["Our DFT code, r²SCAN single point with density of states (7 atoms, 441 k-points, 2,448-point k-mesh for the density of states): 50 s on 16 vCPUs (AMD EPYC)."]}}